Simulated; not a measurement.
{"material": "amorphous SiO₂/largely crystalline HfO₂ with an oxide layer of 50% Sr and 50% Ti", "family": "dipole layers between amorphous silica and largely crystalline hafnia", "design": {"dopant": "Sr", "codopant": "Ti", "share": 50}, "added_cations_1e14_per_cm2": {"Sr": 3.63, "Ti": 3.63}, "method": "Learned potentials made this structure. NEP89 quenched the two films, and PET-MAD relaxed them, and then, with every mass set to 25 u, melted the middle of the stack at 5000 K, held it at 3200 K for 4.5 ps, cooled it to 1400 K in 9 ps and then to 100 K, and relaxed it. r²SCAN at 500 eV (PAW, Γ point, dipole correction) then relaxed it for up to 12 steps, towards 0.12 eV/Å. Atoms tagged 0 stayed where the potentials put them, and those tagged 2 moved as one body. The undoped stacks' and crystalline oxides' values were calculated beforehand in the DFT code, with the same PAW files. A threshold shift is the vacuum step of a blank, which is the same stack with a layer of HfO₂, less this stack's.", "check_against_measurements": "This method missed its check: for six elements, differences between mean shifts were 0.32 V off, where 0.25 was allowed and predicting no change gives 0.44. That supports a large change's direction, and not its size. The other quantities are unchecked. Measured with Sr alone, in other stacks: the most negative of five caps of unknown dose (Kirsch et al., Applied Physics Letters, 2008), whose shifts were 0.25 to 0.6 V in size (Sivasubramani et al., VLSI Symposium 2007). Measured with Ti alone, in other stacks: about +0.25 V for 1 nm of its oxide (Maeng et al., Applied Physics Letters 96, 082905, 2010).", "limits": "There is no silicon channel, gate metal or fixed charge, and the layer was put at the interface by hand. The potentials have no explicit long-range electrostatics. PET-MAD's energies favour large dipoles more than r²SCAN's do, so it probably exaggerates differences between layers. The slab's free faces can set its gap. The melt's height is fixed by an assumed volume for each oxide, which the added thickness mostly repeats.", "note": "This is one small glass. Its step scatters from glass to glass by 0.6 to 1.2 V, depending on the layer, so only the mean of many is a prediction. A state's shares are as the DFT code divides it among the atoms, and another division would give other shares.", "zero_of_the_shifts": "The blank only adds HfO₂ to HfO₂, which should shift nothing, yet its vacuum step lies 0.26 ± 0.05 V from that of the stack with no layer, for an unknown cause. So the zero of these shifts is unsure by about that much, and those from the blank were mostly more negative than the measured ones.", "threshold_shift_of_all_cells_V": {"mean": -0.597, "standard_error": 0.075, "cells": 128, "mean_from_the_stack_with_no_layer": -0.332}, "r2SCAN": {"vacuum_step_hafnia_less_silica_eV": -0.512, "slab_gap_eV": 2.99, "highest_filled_state_shares": {"O": 0.95, "Si": 0.0, "Hf": 0.05, "Ti": 0.0, "Sr": 0.0}, "lowest_empty_state_shares": {"O": 0.18, "Si": 0.01, "Hf": 0.02, "Ti": 0.79, "Sr": 0.0}, "threshold_shift_V": -0.515, "largest_force_left_eV_per_angstrom": 0.114, "dopants": {"Sr": {"effective_coordination_number": 5.56, "oxygen_bond_angstrom": 2.592, "share_of_its_oxygens_on_Si": 0.4, "share_of_its_oxygens_on_Hf": 0.55}, "Ti": {"effective_coordination_number": 4.53, "oxygen_bond_angstrom": 1.887, "share_of_its_oxygens_on_Si": 0.39, "share_of_its_oxygens_on_Hf": 0.61}}, "Si_O_Si_bridges": 43, "oxygens_on_one_Si": 10, "O_O_bonds": 0}, "structure_from_the_learned_potentials": {"cell_angstrom": [10.5, 10.5, 29.0], "elements": "O Si O Si O O O O O O Si O Si O O O O Si O Si O O O Si O O Si O O O O Si Si Si O O Si O Si O O O O O O O Si Si Si O Si O Si Si O Si O O O O Si O Si Si O O O O O O Si O O Hf O O O O O O O Hf O O Hf O O Hf Hf Hf Hf O O O O O Hf O O O O O Hf O Hf Hf Hf O Hf O Hf Hf O O O Hf O Hf Hf O O O O Hf O O O O O O Hf O O Hf O O Hf O O Hf Hf O O O O O O Ti Sr O O O Sr O O O Sr Ti Sr O Ti O Ti O", "tags": "10001100010110110101101110011001111100011100111000100111100001000000010011211212221112221112221121211221212112211211211221221222211222112112221111111111111111111111", "positions_angstrom": [[1.989, 2.724, 10.555], [8.499, 0.38, 6.491], [6.005, 5.307, 8.084], [9.253, 5.872, 7.026], [6.416, 5.21, 12.813], [6.554, 0.721, 10.021], [2.183, 1.842, 8.272], [8.112, 10.235, 7.934], [0.698, 2.908, 6.352], [6.273, 8.8, 9.127], [9.8, 2.844, 7.199], [9.941, 5.971, 10.49], [1.055, 1.85, 9.416], [5.594, 0.103, 7.465], [0.459, 4.441, 12.325], [6.971, 0.834, 12.721], [1.512, 9.627, 7.941], [6.348, 7.983, 10.516], [10.091, 1.973, 8.535], [9.244, 7.275, 9.856], [4.085, 3.997, 9.222], [7.318, 10.379, 5.479], [10.485, 2.076, 13.489], [3.04, 4.033, 10.415], [9.633, 6.967, 18.636], [7.854, 5.862, 6.194], [1.434, 7.113, 6.177], [1.353, 9.457, 11.974], [2.703, 8.303, 9.957], [1.994, 0.681, 5.912], [9.397, 4.352, 7.565], [2.307, 8.185, 11.553], [10.493, 9.885, 11.136], [9.934, 3.585, 13.244], [1.375, 6.927, 11.964], [2.795, 7.237, 15.046], [5.011, 2.874, 6.276], [5.503, 6.865, 5.976], [4.252, 7.87, 5.984], [7.87, 7.425, 10.69], [1.93, 5.184, 10.208], [0.652, 0.614, 10.326], [9.069, 6.907, 8.29], [4.816, 9.271, 5.268], [10.083, 8.649, 10.149], [6.388, 4.112, 10.413], [5.563, 5.125, 11.468], [2.5, 8.381, 8.332], [2.096, 2.129, 6.668], [8.59, 2.023, 6.469], [3.697, 8.278, 14.208], [5.71, 4.23, 5.695], [5.738, 3.947, 8.96], [0.79, 5.612, 11.265], [5.439, 6.639, 10.792], [5.945, 0.314, 11.546], [9.522, 4.441, 14.573], [1.685, 7.072, 7.797], [0.053, 6.23, 6.058], [9.991, 10.393, 6.185], [1.025, 9.971, 6.411], [4.04, 4.45, 11.684], [6.66, 10.376, 8.647], [6.28, 5.552, 6.483], [3.852, 8.416, 7.451], [5.303, 1.534, 5.394], [3.381, 3.003, 6.242], [5.571, 2.79, 7.821], [1.128, 8.597, 5.582], [9.352, 10.384, 12.124], [5.718, 0.02, 5.842], [2.946, 6.941, 5.491], [5.884, 3.633, 14.914], [6.398, 2.385, 16.513], [6.448, 9.224, 21.912], [5.394, 0.668, 16.19], [3.005, 9.818, 17.535], [6.446, 3.977, 21.913], [10.081, 9.694, 18.058], [8.199, 3.651, 23.724], [8.198, 8.902, 23.725], [4.696, 5.091, 22.207], [6.427, 9.091, 18.602], [10.161, 1.276, 16.801], [6.639, 0.379, 19.383], [9.947, 9.225, 21.909], [1.205, 1.209, 23.672], [8.197, 10.34, 22.199], [0.17, 1.202, 18.806], [9.857, 8.619, 19.77], [9.879, 4.998, 19.271], [9.95, 1.25, 21.718], [4.699, 1.209, 23.671], [2.944, 3.978, 21.914], [8.412, 3.236, 12.715], [4.689, 10.442, 20.087], [4.698, 10.339, 22.2], [6.273, 2.273, 18.824], [1.195, 3.649, 23.732], [4.465, 0.789, 11.757], [4.846, 3.7, 17.333], [6.447, 6.501, 21.722], [2.947, 7.755, 23.303], [9.833, 5.247, 17.149], [2.946, 2.502, 23.299], [2.932, 6.186, 19.565], [9.948, 2.504, 23.3], [1.11, 10.227, 20.064], [2.688, 3.288, 17.265], [1.193, 8.902, 23.726], [1.197, 5.089, 22.206], [8.191, 6.444, 16.937], [3.038, 1.88, 15.815], [2.95, 1.255, 21.711], [9.866, 3.068, 18.65], [3.008, 9.456, 19.455], [4.693, 3.649, 23.727], [6.319, 7.52, 19.725], [9.663, 3.294, 16.419], [9.95, 3.974, 21.913], [8.19, 1.212, 23.669], [1.209, 5.118, 20.073], [1.203, 6.461, 23.675], [1.196, 10.341, 22.198], [8.508, 0.022, 20.046], [2.952, 6.505, 21.719], [2.946, 9.229, 21.917], [9.947, 6.501, 21.722], [8.199, 6.461, 23.677], [8.01, 4.902, 20.013], [6.296, 4.241, 18.928], [6.445, 1.251, 21.713], [4.698, 8.898, 23.725], [6.448, 7.753, 23.304], [1.68, 7.797, 19.252], [7.632, 0.68, 17.417], [9.948, 7.757, 23.301], [4.779, 5.164, 19.998], [7.608, 4.001, 17.281], [6.445, 2.504, 23.297], [8.199, 5.091, 22.204], [4.697, 6.458, 23.681], [2.791, 5.409, 17.726], [8.115, 7.98, 20.365], [8.725, 10.417, 14.75], [1.941, 2.01, 18.565], [6.156, 9.127, 11.677], [7.38, 4.269, 14.166], [4.801, 5.817, 15.791], [1.111, 3.656, 16.217], [3.224, 9.846, 14.529], [8.07, 2.444, 15.192], [2.459, 1.169, 12.9], [7.411, 5.942, 15.167], [5.222, 8.008, 14.625], [6.507, 6.296, 18.086], [7.398, 8.353, 13.917], [8.635, 1.158, 13.409], [1.158, 7.159, 16.781], [8.612, 8.275, 16.293], [8.914, 10.238, 16.622], [4.234, 7.797, 19.633], [3.684, 0.247, 16.09], [3.547, 8.182, 12.557]]}, "structure_after_r2SCAN": {"cell_angstrom": [10.5, 10.5, 29.0], "elements": "O Si O Si O O O O O O Si O Si O O O O Si O Si O O O Si O O Si O O O O Si Si Si O O Si O Si O O O O O O O Si Si Si O Si O Si Si O Si O O O O Si O Si Si O O O O O O Si O O Hf O O O O O O O Hf O O Hf O O Hf Hf Hf Hf O O O O O Hf O O O O O Hf O Hf Hf Hf O Hf O Hf Hf O O O Hf O Hf Hf O O O O Hf O O O O O O Hf O O Hf O O Hf O O Hf Hf O O O O O O Ti Sr O O O Sr O O O Sr Ti Sr O Ti O Ti O", "tags": "10001100010110110101101110011001111100011100111000100111100001000000010011211212221112221112221121211221212112211211211221221222211222112112221111111111111111111111", "positions_angstrom": [[1.979, 2.751, 10.528], [8.499, 0.38, 6.491], [6.005, 5.307, 8.084], [9.253, 5.872, 7.026], [6.416, 5.241, 12.757], [6.538, 0.731, 10.002], [2.183, 1.842, 8.272], [8.112, 10.235, 7.934], [0.698, 2.908, 6.352], [6.288, 8.796, 9.096], [9.8, 2.844, 7.199], [9.928, 5.957, 10.493], [1.06, 1.854, 9.414], [5.594, 0.103, 7.465], [0.543, 4.408, 12.236], [6.974, 0.856, 12.667], [1.512, 9.627, 7.941], [6.36, 7.995, 10.489], [10.091, 1.973, 8.535], [9.261, 7.274, 9.85], [4.084, 4.01, 9.196], [7.318, 10.379, 5.479], [10.51, 2.012, 13.334], [3.035, 4.052, 10.382], [9.84, 6.777, 18.409], [7.854, 5.862, 6.194], [1.434, 7.113, 6.177], [1.379, 9.44, 11.966], [2.714, 8.301, 9.937], [1.994, 0.681, 5.912], [9.397, 4.352, 7.565], [2.324, 8.17, 11.523], [10.539, 9.859, 11.084], [9.983, 3.524, 13.077], [1.371, 6.925, 11.935], [2.954, 7.124, 14.886], [5.011, 2.874, 6.276], [5.503, 6.865, 5.976], [4.252, 7.87, 5.984], [7.896, 7.468, 10.695], [1.941, 5.213, 10.13], [0.71, 0.582, 10.283], [9.069, 6.907, 8.29], [4.816, 9.271, 5.268], [10.162, 8.606, 10.1], [6.385, 4.098, 10.406], [5.558, 5.142, 11.424], [2.5, 8.381, 8.332], [2.096, 2.129, 6.668], [8.59, 2.023, 6.469], [3.845, 8.174, 14.062], [5.71, 4.23, 5.695], [5.738, 3.947, 8.96], [0.813, 5.615, 11.209], [5.464, 6.641, 10.722], [5.936, 0.315, 11.521], [9.577, 4.345, 14.426], [1.685, 7.072, 7.797], [0.053, 6.23, 6.058], [9.991, 10.393, 6.185], [1.025, 9.971, 6.411], [4.03, 4.485, 11.648], [6.66, 10.376, 8.647], [6.28, 5.552, 6.483], [3.852, 8.416, 7.451], [5.303, 1.534, 5.394], [3.381, 3.003, 6.242], [5.571, 2.79, 7.821], [1.128, 8.597, 5.582], [9.332, 10.335, 11.984], [5.718, 0.02, 5.842], [2.946, 6.941, 5.491], [6.003, 3.486, 14.71], [6.532, 2.245, 16.313], [6.647, 9.072, 21.632], [5.56, 0.498, 16.089], [3.111, 9.654, 17.302], [6.645, 3.825, 21.633], [10.287, 9.501, 17.804], [8.398, 3.499, 23.444], [8.397, 8.75, 23.445], [4.895, 4.939, 21.927], [6.654, 8.923, 18.308], [10.359, 1.068, 16.514], [6.839, 0.216, 19.105], [10.146, 9.073, 21.628], [1.404, 1.056, 23.392], [8.396, 10.188, 21.918], [0.371, 1.012, 18.522], [10.047, 8.444, 19.526], [10.092, 4.806, 19.03], [10.149, 1.098, 21.437], [4.898, 1.056, 23.391], [3.143, 3.826, 21.634], [8.471, 3.243, 12.511], [4.892, 10.267, 19.8], [4.898, 10.187, 21.919], [6.439, 2.118, 18.581], [1.394, 3.497, 23.452], [4.458, 0.788, 11.728], [5.008, 3.551, 17.115], [6.646, 6.349, 21.442], [3.146, 7.603, 23.023], [10.025, 5.039, 16.941], [3.146, 2.35, 23.019], [3.121, 6.032, 19.293], [10.147, 2.352, 23.02], [1.307, 10.085, 19.797], [2.856, 3.159, 16.98], [1.392, 8.75, 23.446], [1.396, 4.937, 21.926], [8.405, 6.26, 16.736], [3.238, 1.764, 15.528], [3.149, 1.103, 21.431], [10.054, 2.866, 18.392], [3.195, 9.295, 19.217], [4.892, 3.497, 23.447], [6.501, 7.382, 19.466], [9.837, 3.095, 16.189], [10.149, 3.822, 21.632], [8.389, 1.06, 23.389], [1.426, 4.941, 19.798], [1.402, 6.309, 23.395], [1.395, 10.189, 21.918], [8.702, -0.155, 19.776], [3.151, 6.353, 21.439], [3.145, 9.077, 21.637], [10.146, 6.348, 21.442], [8.398, 6.308, 23.397], [8.218, 4.719, 19.752], [6.49, 4.08, 18.733], [6.644, 1.099, 21.433], [4.898, 8.746, 23.445], [6.647, 7.6, 23.024], [1.859, 7.64, 19.032], [7.849, 0.554, 17.194], [10.147, 7.605, 23.021], [4.958, 5.016, 19.737], [7.78, 3.818, 17.04], [6.644, 2.351, 23.017], [8.398, 4.938, 21.924], [4.896, 6.306, 23.401], [2.95, 5.279, 17.446], [8.306, 7.809, 20.105], [8.791, 10.244, 14.553], [2.135, 1.852, 18.252], [6.157, 9.137, 11.641], [7.464, 4.196, 13.988], [4.963, 5.736, 15.645], [1.27, 3.47, 15.914], [3.374, 9.739, 14.374], [8.202, 2.271, 14.959], [2.511, 1.199, 12.958], [7.517, 5.83, 15.001], [5.373, 7.922, 14.464], [6.712, 6.123, 17.865], [7.558, 8.165, 13.739], [8.657, 1.093, 13.323], [1.293, 7.102, 16.578], [8.854, 8.073, 16.055], [9.085, 10.048, 16.397], [4.42, 7.641, 19.336], [3.848, 0.124, 15.919], [3.625, 8.092, 12.429]]}, "run_times": ["melt and quench of 2 cells with the learned potential PET-MAD, 64 runs (164 atoms): 2,207 to 5,026 s each on 4 vCPUs (AMD EPYC, Intel Xeon).", "r²SCAN relaxation, 128 runs (164 atoms): 118 to 1,129 s each on 16 vCPUs (AMD EPYC, Intel Xeon).", "HSE06 single point, 4 runs (164 atoms): 443 to 894 s each on 16 vCPUs (AMD EPYC, Intel Xeon)."]}